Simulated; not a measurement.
{"formula": "CsAuI3", "space_group": "I4/mmm", "property": "relaxed structure and ground state", "method": {"name": "optB86b-vdW", "program": "VASP 6.6.1", "in_general": "The crystal is relaxed with density functional theory in VASP, a plane-wave PAW code, using optB86b-vdW, a nonlocal van der Waals functional, with spin. DFT starts from a learned potential's guess (PET-MAD or PET-OMat) where that lies near the starting structure, and from the starting structure too where the guess goes far. A few collinear magnetic orders are tried wherever a moment survives, and the relaxation keeps the starting symmetry unless such an order lowers it. All this is at 0 K, for perfectly ordered crystals, without zero-point energy, spin–orbit coupling or a Hubbard U. VASP gives the energies, forces and stresses, and our own optimiser moves the atoms and the cell, with the stress corrected for the finite cutoff.", "caveats": ["Spin–orbit coupling, which is left out, may narrow or close this gap. In our tests on 207 iodides, pooled over methods from PBE and r²SCAN to hybrids and G₀W₀, it took 0.2 eV off the gap in the median, and up to 0.5."]}, "structure": {"cell": {"a": 8.216, "c": 11.963}, "sites": [["Cs", "4d", 0, 0.5, 0.25], ["Au", "2a", 0, 0, 0], ["Au", "2b", 0, 0, 0.5], ["I", "4e", 0, 0, 0.2206], ["I", "8h", 0.2671, 0.2671, 0]], "relaxed_in": "optB86b-vdW", "starting_structure": "a measured one from the Crystallography Open Database", "before_relaxation": {"space_group": "I4/mmm", "cell": {"a": 8.284, "c": 12.092}, "sites": [["Cs", "4d", 0, 0.5, 0.25], ["Au", "2a", 0, 0, 0], ["Au", "2b", 0, 0, 0.5], ["I", "4e", 0, 0, 0.2139], ["I", "8h", 0.2742, 0.2742, 0]]}}, "values": {"volume_Å3_per_atom": 40.38, "density_g_per_cm3": 5.84, "formation_energy_eV_per_atom": -0.732, "band_gap_eV": 0.37, "least_direct_gap_eV": 0.4, "magnetic_order": "none"}, "measured": ["Measured at 297 K: a = 8.284 Å and c = 12.092 Å (Matsushita et al., Acta Crystallographica C, 1997; COD 2006239). The relaxed volume is 2.7% smaller. In the measured cell, the relaxed fractional coordinates put every atom within 0.09 Å of its measured place."], "notes_on_the_results": {"notes": ["Relaxed CsAuI₃: space group I4/mmm, 10 atoms in the primitive cell, 40.38 Å³ per atom, 5.84 g/cm³", "Neighbours: Cs has 12 I (4 at 4.12 and 8 at 4.17 Å) [CsI₁₂ cuboctahedron]. Au1 has 6 I (2 at 2.64 and 4 at 3.10 Å, the nearest two 180° apart). Au2 has 6 I (4 at 2.71 and 2 at 3.34 Å) [AuI₄ square]. I1 has 2 Au at 2.64 and 3.34 Å (180° apart) and 4 Cs at 4.12 Å. I2 has 2 Au at 2.71 and 3.10 Å (180° apart) and 4 Cs at 4.17 Å.", "Formation energy: −0.732 eV per atom, from bcc Cs (space group Im-3m), fcc Au (space group Fm-3m) and solid I₂ (space group Cmce).", "Magnetism: no moments survive from a start with parallel spins.", "Band gap (optB86b-vdW): 0.37 eV, indirect, from a point near k = (0.41, 0, 0.03) to a point near k = (0.49, 0, 0.01). At their nearest, the two edges' k-points lie 0.06 Å⁻¹ apart. The least direct gap is 0.40 eV, at a point near k = (0.46, 0, 0.04). Spin–orbit coupling, which is left out, may narrow or close this gap. In our tests on 207 iodides, pooled over methods from PBE and r²SCAN to hybrids and G₀W₀, it took 0.2 eV off the gap in the median, and up to 0.5. Here k is in the reciprocal axes of the conventional cell."]}, "run_times": {"this_calculation": ["VASP, optB86b-vdW single point, 2 runs (10 atoms): 55 s (16 k-points, spin-polarised, light settings) and 70 s (4×4×4 k-mesh) on 16 vCPUs (Intel Xeon).", "The learned potential PET-OMat, finite-difference Hessian to precondition DFT's relaxation, 2 runs (10 atoms): 8 to 10 s each on 4 vCPUs (Intel Xeon).", "VASP, optB86b-vdW relaxation, 2 runs (10 atoms): 2.4 min (3×3×3 k-mesh, 4 steps) and 3.5 min (75 k-points, 3 steps) on 16 vCPUs (AMD EPYC).", "VASP, optB86b-vdW single point with band energies (10 atoms, 75 k-points, bands at 149 k-points): 5.4 min on 16 vCPUs (AMD EPYC).", "Together these used 3.6 vCPU-hours."]}}